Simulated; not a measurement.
{"formula": "Cs2CaYbP2", "space_group": "P-4m2", "property": "Bader charges", "method": {"name": "r²SCAN+rVV10, with Bader's analysis of the density", "program": "our DFT code", "known_error": "In our tests on over 100 crystals, our DFT code's and VASP's mean charges of an element differed by 0.01 e in the median, and by about 0.3 e at most, in perchlorates, where our DFT code's match a calculation with all the electrons."}, "notes": ["A Bader charge is not an oxidation state: in a salt it's usually smaller, and in an alloy it also counts how the atoms share the space.", "Our own script averages the atoms' charges, and gives any maximum of the density on a bond between two like atoms of a non-metal or metalloid to those atoms.", "Electrons between the atoms, as in an electride, count as an atom's unless the density has a maximum there.", "The values leave out spin–orbit coupling.", "The remaining notes are on the crystal's structure and ground state.", "r²SCAN binds trivalent Yb too weakly, by about 0.6 eV for each Yb atom beyond its usual error, and divalent YbCl₂ by 0.4, in our tests against measurement."], "caution": "The crystal's structure or ground state is in some doubt; see the notes after the results.", "values": {"mean_charges_e": {"Cs": 0.66, "Ca": 1.38, "Yb": 1.34, "P": -2.02}, "mean_basin_volumes_Å3": {"Cs": 40.3, "Ca": 14.9, "Yb": 19.4, "P": 43.5}}, "structure": {"cell": {"a": 5.018, "c": 8.023}, "sites": [["Cs", "2g", 0, 0.5, 0.3772], ["Ca", "1a", 0, 0, 0], ["Yb", "1b", 0.5, 0.5, 0], ["P", "2g", 0, 0.5, 0.8286]], "relaxed_in": "r²SCAN+rVV10", "starting_structure": "a calculated one from the Open Quantum Materials Database"}, "ground_state": {"method": "r²SCAN+rVV10", "program": "our DFT code", "energy_above_hull_meV_per_atom": 17, "magnetic_order": "none"}, "notes_on_the_results": {"notes": ["The remaining notes are on the crystal's structure and ground state.", "r²SCAN puts ytterbium's filled 4f states too high, which often closes a gap. In that functional the crystal's electrons nearly fill whole bands, so the real one may well be a semiconductor.", "Spin–orbit coupling takes the ground state's density of states at the Fermi level from 0.34 to 0.00 per eV per atom."]}, "run_times": {"this_property": ["Our DFT code, r²SCAN+rVV10 single point with Bader charges (6 atoms, 432 k-points): 50 s on 4 vCPUs (Intel Xeon)."]}}